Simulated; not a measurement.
{"material": "amorphous Ga₀.₉Ta₀.₁O₁.₆ on monolayer MoSe₂", "family": "amorphous insulators on monolayer channels", "design": {"channel": "MoSe2", "host": "Ga", "guest": "Ta", "share": 0.1, "nitrogen": 0}, "what": "one periodic stack of amorphous Ga₀.₉Ta₀.₁O₁.₆ and monolayer MoSe₂, with two interfaces", "formula": "Ga49Mo12Ta5H8O90Se24", "method": "A stack is periodic, with one perfect trigonal prismatic sheet of 12 formula units between the two faces of a film of the insulator. The film was melted and quenched alone by the learned potential PET-MAD, with every mass set to 25 u, and four hydrogens on each face, which extra anions balance (two H₂O in an oxide). Restraints kept it within 21 Å, the anions apart, and each hydrogen on an anion near its face. That potential, with D3's dispersion, laid the sheet on the film and set the stack's height. Then r²SCAN+rVV10 relaxed its atoms for up to about eight steps at Γ, and r²SCAN at one other k-point lined up the sheet and the film's middle by the potentials at their atoms. The insulator's edges are medians over 6 cells of the glass alone, which PET-MAD quenched and r²SCAN relaxed. They are from PBE0 with 1/ε∞ of exact exchange, in one snapshot of PET-MAD's zero-point and 300 K vibrations. The sheet is cut from the 2H crystal, as r²SCAN+rVV10 relaxes that. Its edges are the free sheet's in HSE06, each moved as spin–orbit coupling moves r²SCAN's. The code is our DFT code, but for the crystal, the spin–orbit shifts and the glass's ε∞, which are VASP's.", "check_against_measurements": {"summary": "This method failed its check, against 20 barriers for holes by photoemission on MoS₂ and WS₂ of one or more layers. A change of insulator was 1.31 eV off (root mean square), where 0.5 was allowed and predicting no change gives 1.28. The values were 1.0 eV off, and the worst, one each of TiO₂ and ZnO, 2.5 eV. Three changes of channel on silica were 0.95 eV off, against 0.57. Six conduction edges by internal photoemission were from 0.4 eV too low to 1.4 eV too high. These figures are from before hydrogen was tethered to the anions in the melt. The channel's gap, which the barrier for electrons subtracts, is unchecked, as are the density, the permittivity and the bonds.", "properties": {}}, "caveats": ["The barriers rest on the dipoles of the film's faces, which the potential and the assumed amount of hydrogen set, and the standard errors leave that out. The potential feels no long-range field, and nothing keeps a film unpolarised. So a stack's barriers are for the film's middle, between faces whose own can differ by 2 eV. An insulator that is grown on a sheet may meet it quite differently, and its screening of the sheet's gap isn't included.", "A stack has a gap if r²SCAN gives it over 0.3 eV at its one k-point. The others are averaged in, and the mean is unsound if they are the majority.", "By our own rule, a cell is partly crystallised if its cations' strongest Bragg peak is over half a perfect crystal's. Glassy ones have 0.15 to 0.4 of it, and some lie between.", "The hybrid's gaps of these glasses can miss those of real films by about 2 eV either way. Silica's is 9.9 eV against a measured 8.9 (Afanas'ev and Stesmans, 2000).", "The quick quench leaves defects in some films, such as molecules of water, or silicon with under four anions."], "this_stack": {"electron_barrier_ev": 0.262, "hole_barrier_ev": 2.937, "r2scan_gap_at_one_k_point_ev": 1.788}, "mean_of_all_stacks": {"electron_barrier_ev": 0.039, "hole_barrier_ev": 3.161, "percent_with_a_gap": 100.0}, "partly_crystallised": false, "strongest_bragg_peak_of_the_cations": 0.248, "closest_pair_across_without_hydrogen": {"atoms": "Se–O", "angstrom": 2.88}, "hydrogens_on_no_anion": 0, "oxygens_with_two_or_more_hydrogens": 0, "quench_ps": 15.3, "structure_from_learned_potential": {"lattice_angstrom": [[11.46, 0.0, 0.0], [-5.73, 9.924, 0.0], [0.0, 0.0, 25.089]], "sites_fractional": [["Mo", 0.1848, 0.6815, 0.0677], ["Se", 0.8522, 0.3464, 0.0026], ["Se", 0.8511, 0.3464, 0.1336], ["Mo", 0.3523, 0.015, 0.0689], ["Se", 0.0183, 0.6804, 0.0014], ["Se", 0.0178, 0.6801, 0.134], ["Mo", 0.1837, 0.1789, 0.0678], ["Se", 0.8506, 0.8451, 0.0024], ["Se", 0.8506, 0.8463, 0.1338], ["Mo", 0.351, 0.5129, 0.0676], ["Se", 0.0173, 0.1785, 0.0013], ["Se", 0.0167, 0.1786, 0.134], ["Mo", 0.5175, 0.8473, 0.0685], ["Se", 0.1842, 0.513, 0.0021], ["Se", 0.1832, 0.5141, 0.1325], ["Mo", 0.519, 0.3457, 0.0678], ["Se", 0.1848, 0.0128, 0.0023], ["Se", 0.1833, 0.0133, 0.1344], ["Mo", 0.6841, 0.6792, 0.0681], ["Se", 0.3512, 0.3458, 0.0018], ["Se", 0.3524, 0.3455, 0.1327], ["Mo", 0.8505, 0.0125, 0.0677], ["Se", 0.5174, 0.6804, 0.002], ["Se", 0.5169, 0.6794, 0.1341], ["Mo", 0.6833, 0.1802, 0.0676], ["Se", 0.3525, 0.8498, 0.0034], ["Se", 0.3507, 0.8472, 0.1346], ["Mo", 0.8515, 0.5136, 0.0679], ["Se", 0.517, 0.1793, 0.0015], ["Se", 0.5191, 0.181, 0.1346], ["Mo", 0.0174, 0.8461, 0.0681], ["Se", 0.6842, 0.5127, 0.0019], ["Se", 0.6848, 0.513, 0.134], ["Mo", 0.0177, 0.3451, 0.0678], ["Se", 0.6834, 0.0125, 0.0017], ["Se", 0.6843, 0.0152, 0.133], ["O", 0.0606, 0.0602, 0.6007], ["O", 0.6204, 0.9122, 0.4104], ["Ga", 0.1746, 0.9998, 0.554], ["O", 0.5948, 0.6217, 0.7458], ["Ga", 0.937, 0.4892, 0.7804], ["O", 0.5711, 0.8228, 0.8362], ["O", 0.2905, 0.3261, 0.7744], ["O", 0.2116, 0.3792, 0.2363], ["O", 0.4415, 0.9928, 0.2674], ["O", 0.7184, 0.6641, 0.2845], ["O", 0.3048, 0.0938, 0.8328], ["Ga", 0.6294, 0.3691, 0.3949], ["O", 0.0902, 0.5216, 0.8243], ["O", 0.1167, 0.4408, 0.3441], ["O", 0.2705, 0.2979, 0.6436], ["Ga", 0.2825, 0.6101, 0.6285], ["Ga", 0.3192, 0.8826, 0.613], ["O", 0.2674, 0.8891, 0.5365], ["Ga", 0.0984, 0.9617, 0.6667], ["O", 0.1146, 0.6077, 0.4416], ["Ga", 0.938, 0.9661, 0.7489], ["O", 0.1229, 0.0666, 0.4904], ["O", 0.6435, 0.3089, 0.5735], ["O", 0.8287, 0.8402, 0.4513], ["Ga", 0.1746, 0.711, 0.8482], ["O", 0.799, 0.5553, 0.577], ["O", 0.2585, 0.7032, 0.9068], ["Ga", 0.8196, 0.1768, 0.5277], ["O", 0.7964, 0.2677, 0.2729], ["Ga", 0.4372, 0.4376, 0.625], ["Ga", 0.514, 0.0985, 0.7066], ["O", 0.5981, 0.3588, 0.4701], ["O", 0.8082, 0.397, 0.3888], ["O", 0.0264, 0.9924, 0.8262], ["O", 0.2751, 0.6568, 0.2467], ["Ga", 0.0075, 0.896, 0.4623], ["Ga", 0.7772, 0.1607, 0.7778], ["Ga", 0.2401, 0.5166, 0.2885], ["O", 0.0859, 0.2682, 0.8511], ["Ga", 0.868, 0.993, 0.6253], ["O", 0.3528, 0.5391, 0.8354], ["O", 0.9118, 0.4467, 0.6458], ["O", 0.8076, 0.5714, 0.6861], ["O", 0.8045, 0.165, 0.852], ["O", 0.6068, 0.5049, 0.3692], ["Ga", 0.7705, 0.8893, 0.5117], ["O", 0.1435, 0.8907, 0.7332], ["Ta", 0.3992, 0.327, 0.5045], ["Ta", 0.183, 0.4177, 0.809], ["Ga", 0.1254, 0.0569, 0.3451], ["O", 0.8516, 0.157, 0.3654], ["O", 0.0026, 0.246, 0.5432], ["Ga", 0.72, 0.4905, 0.8597], ["Ga", 0.9974, 0.3624, 0.6773], ["O", 0.0116, 0.7779, 0.6348], ["Ta", 0.7104, 0.3992, 0.6427], ["O", 0.5384, 0.3796, 0.8426], ["Ga", 0.3748, 0.8175, 0.2795], ["O", 0.579, 0.2114, 0.3547], ["Ga", 0.6628, 0.8012, 0.2936], ["O", 0.768, 0.055, 0.5856], ["Ga", 0.8755, 0.7609, 0.3281], ["Ga", 0.2324, 0.7934, 0.7259], ["O", 0.1402, 0.3977, 0.734], ["Ga", 0.4439, 0.4933, 0.3825], ["O", 0.2397, 0.3063, 0.5318], ["O", 0.4996, 0.7763, 0.3166], ["O", 0.9662, 0.6736, 0.3532], ["Ta", 0.7614, 0.4437, 0.5135], ["O", 0.8538, 0.7901, 0.7784], ["Ga", 0.2158, 0.7945, 0.4745], ["O", 0.2818, 0.7807, 0.3465], ["O", 0.8505, 0.0664, 0.4767], ["O", 0.015, 0.0682, 0.3965], ["O", 0.869, 0.0675, 0.7756], ["O", 0.4069, 0.2389, 0.2668], ["O", 0.384, 0.8427, 0.447], ["Ga", 0.5085, 0.6629, 0.8009], ["O", 0.3914, 0.9262, 0.6923], ["Ga", 0.9336, 0.0948, 0.8471], ["O", 0.6544, 0.8736, 0.6563], ["O", 0.5953, 0.8473, 0.5236], ["O", 0.4437, 0.7311, 0.7438], ["Ga", 0.1846, 0.5054, 0.4142], ["O", 0.8522, 0.3521, 0.5097], ["Ga", 0.3073, 0.3133, 0.2775], ["Ga", 0.581, 0.9052, 0.5951], ["Ga", 0.8961, 0.7438, 0.5798], ["O", 0.5614, 0.414, 0.6597], ["O", 0.1955, 0.7065, 0.656], ["Ga", 0.8144, 0.9828, 0.4025], ["O", 0.0696, 0.791, 0.8466], ["Ga", 0.7612, 0.6273, 0.7456], ["O", 0.5954, 0.0576, 0.7655], ["Ga", 0.5201, 0.135, 0.5495], ["O", 0.7911, 0.5134, 0.7907], ["O", 0.4994, 0.4603, 0.5543], ["O", 0.8594, 0.5879, 0.4676], ["Ga", 0.998, 0.6296, 0.6677], ["Ga", 0.4882, 0.8811, 0.7887], ["O", 0.705, 0.8957, 0.2328], ["O", 0.8031, 0.835, 0.5758], ["Ga", 0.0403, 0.2472, 0.3646], ["O", 0.1431, 0.441, 0.6236], ["Ga", 0.9464, 0.5664, 0.4103], ["O", 0.049, 0.8929, 0.3097], ["O", 0.3033, 0.8237, 0.797], ["O", 0.3765, 0.4775, 0.3142], ["O", 0.9024, 0.9065, 0.6802], ["O", 0.1205, 0.0883, 0.7256], ["O", 0.9952, 0.2025, 0.6631], ["Ga", 0.5562, 0.9407, 0.4738], ["Ga", 0.5535, 0.7199, 0.6919], ["O", 0.3914, 0.7671, 0.594], ["O", 0.4586, 0.2076, 0.7401], ["O", 0.6278, 0.1111, 0.5003], ["O", 0.663, 0.2384, 0.6765], ["O", 0.801, 0.3944, 0.8807], ["O", 0.2765, 0.0381, 0.3536], ["Ga", 0.1716, 0.2584, 0.7061], ["O", 0.8276, 0.9308, 0.8833], ["O", 0.7691, 0.656, 0.8844], ["O", 0.2478, 0.0009, 0.6225], ["Ga", 0.4266, 0.1168, 0.3075], ["O", 0.3768, 0.3578, 0.4325], ["Ga", 0.158, 0.8387, 0.3547], ["Ga", 0.894, 0.8095, 0.8521], ["O", 0.1049, 0.3245, 0.4328], ["Ga", 0.7615, 0.2458, 0.3432], ["O", 0.373, 0.6021, 0.4087], ["Ga", 0.1187, 0.2604, 0.5978], ["O", 0.5055, 0.0213, 0.6017], ["O", 0.4275, 0.583, 0.65], ["O", 0.0211, 0.827, 0.5277], ["O", 0.1479, 0.2122, 0.316], ["O", 0.379, 0.1595, 0.5292], ["O", 0.1216, 0.8472, 0.4281], ["Ga", 0.1562, 0.9477, 0.8032], ["O", 0.0551, 0.6242, 0.7371], ["Ga", 0.0677, 0.1945, 0.4857], ["O", 0.7946, 0.8641, 0.3457], ["O", 0.8837, 0.326, 0.7472], ["Ta", 0.4015, 0.2569, 0.7986], ["Ga", 0.4387, 0.7848, 0.3856], ["H", 0.2504, 0.4264, 0.2032], ["H", 0.7487, 0.3064, 0.2555], ["H", 0.7086, 0.9805, 0.2392], ["H", 0.6625, 0.5854, 0.308], ["H", 0.8108, 0.2436, 0.8703], ["H", 0.3306, 0.6869, 0.8971], ["H", 0.8402, 0.4183, 0.9159], ["H", 0.7315, 0.8954, 0.8745]]}, "structure_after_r2scan": {"lattice_angstrom": [[11.46, 0.0, 0.0], [-5.73, 9.924, 0.0], [0.0, 0.0, 25.089]], "sites_fractional": [["Mo", 0.2653, 0.6984, 0.0623], ["Se", 0.9316, 0.3647, 0.9954], ["Se", 0.9334, 0.364, 0.1283], ["Mo", 0.4323, 0.0307, 0.0631], ["Se", 0.0977, 0.6971, 0.9964], ["Se", 0.0986, 0.6979, 0.1289], ["Mo", 0.2652, 0.1967, 0.0614], ["Se", 0.932, 0.8628, 0.9954], ["Se", 0.9308, 0.8639, 0.1282], ["Mo", 0.433, 0.5306, 0.0612], ["Se", 0.0983, 0.1961, 0.9947], ["Se", 0.0979, 0.1958, 0.1272], ["Mo", 0.599, 0.864, 0.0629], ["Se", 0.2658, 0.532, 0.9955], ["Se", 0.2659, 0.5303, 0.1265], ["Mo", 0.5978, 0.3632, 0.0625], ["Se", 0.2659, 0.0292, 0.9959], ["Se", 0.2647, 0.031, 0.1287], ["Mo", 0.7647, 0.697, 0.0618], ["Se", 0.4325, 0.3636, 0.9952], ["Se", 0.4306, 0.3636, 0.1282], ["Mo", 0.9314, 0.0301, 0.0612], ["Se", 0.5992, 0.6987, 0.9954], ["Se", 0.5982, 0.696, 0.1284], ["Mo", 0.7653, 0.1985, 0.0621], ["Se", 0.4337, 0.8653, 0.9972], ["Se", 0.4321, 0.8637, 0.1295], ["Mo", 0.9321, 0.5307, 0.0626], ["Se", 0.5976, 0.1968, 0.9961], ["Se", 0.5992, 0.1978, 0.1291], ["Mo", 0.098, 0.8637, 0.0623], ["Se", 0.7645, 0.5292, 0.9964], ["Se", 0.7649, 0.5307, 0.1285], ["Mo", 0.0984, 0.363, 0.061], ["Se", 0.7638, 0.0313, 0.9962], ["Se", 0.7668, 0.0327, 0.1278], ["O", 0.034, 0.0557, 0.6031], ["O", 0.599, 0.9077, 0.412], ["Ga", 0.151, 0.9932, 0.5547], ["O", 0.5751, 0.6226, 0.7468], ["Ga", 0.9152, 0.487, 0.7893], ["O", 0.5471, 0.8208, 0.8382], ["O", 0.2712, 0.3181, 0.7772], ["O", 0.1865, 0.3706, 0.2391], ["O", 0.4227, 0.9871, 0.2694], ["O", 0.6963, 0.6575, 0.2849], ["O", 0.2857, 0.0856, 0.8338], ["Ga", 0.6077, 0.3604, 0.3963], ["O", 0.086, 0.5282, 0.828], ["O", 0.0956, 0.4373, 0.346], ["O", 0.2492, 0.2944, 0.6464], ["Ga", 0.2608, 0.6073, 0.631], ["Ga", 0.2972, 0.8803, 0.6154], ["O", 0.2391, 0.8784, 0.5388], ["Ga", 0.0768, 0.9593, 0.6674], ["O", 0.0928, 0.6002, 0.4427], ["Ga", 0.9199, 0.9636, 0.7505], ["O", 0.1117, 0.0715, 0.4927], ["O", 0.626, 0.3057, 0.575], ["O", 0.8008, 0.8302, 0.4532], ["Ga", 0.1651, 0.715, 0.8508], ["O", 0.7826, 0.55, 0.5768], ["O", 0.2727, 0.7305, 0.9049], ["Ga", 0.7999, 0.1702, 0.5292], ["O", 0.7792, 0.2452, 0.2772], ["Ga", 0.4157, 0.4321, 0.6266], ["Ga", 0.4967, 0.0965, 0.7069], ["O", 0.5761, 0.3511, 0.4714], ["O", 0.7869, 0.3872, 0.3904], ["O", 0.01, 0.9892, 0.8278], ["O", 0.2545, 0.6518, 0.2477], ["Ga", 0.99, 0.9061, 0.4588], ["Ga", 0.7607, 0.1586, 0.7806], ["Ga", 0.22, 0.5126, 0.2894], ["O", 0.0652, 0.2651, 0.8527], ["Ga", 0.8412, 0.9797, 0.6267], ["O", 0.3413, 0.5318, 0.8377], ["O", 0.8915, 0.4455, 0.6509], ["O", 0.7867, 0.5793, 0.683], ["O", 0.7824, 0.1535, 0.8554], ["O", 0.5843, 0.4954, 0.3704], ["Ga", 0.7479, 0.8801, 0.514], ["O", 0.1197, 0.8842, 0.734], ["Ta", 0.3763, 0.3201, 0.5068], ["Ta", 0.1687, 0.4173, 0.8125], ["Ga", 0.1041, 0.0464, 0.3462], ["O", 0.8344, 0.1472, 0.3698], ["O", 0.9827, 0.2458, 0.5466], ["Ga", 0.7017, 0.4885, 0.8559], ["Ga", 0.9799, 0.3647, 0.6836], ["O", 0.996, 0.7762, 0.6341], ["Ta", 0.6924, 0.3988, 0.6439], ["O", 0.5231, 0.3631, 0.8461], ["Ga", 0.3556, 0.8117, 0.2805], ["O", 0.5576, 0.2018, 0.3566], ["Ga", 0.6415, 0.7954, 0.2939], ["O", 0.7475, 0.0498, 0.5876], ["Ga", 0.8547, 0.754, 0.3277], ["Ga", 0.211, 0.7889, 0.7278], ["O", 0.1277, 0.4013, 0.7376], ["Ga", 0.4237, 0.4877, 0.3845], ["O", 0.2207, 0.3065, 0.5356], ["O", 0.479, 0.7703, 0.3182], ["O", 0.9436, 0.6659, 0.3543], ["Ta", 0.7416, 0.4368, 0.5137], ["O", 0.8349, 0.7885, 0.78], ["Ga", 0.1924, 0.7897, 0.4754], ["O", 0.2608, 0.7733, 0.3477], ["O", 0.8336, 0.0601, 0.4798], ["O", 0.9926, 0.0346, 0.4013], ["O", 0.8512, 0.0642, 0.7778], ["O", 0.3816, 0.2317, 0.2711], ["O", 0.3614, 0.8364, 0.4489], ["Ga", 0.4893, 0.6623, 0.8024], ["O", 0.3696, 0.9249, 0.6933], ["Ga", 0.9172, 0.0897, 0.8492], ["O", 0.6324, 0.8691, 0.6577], ["O", 0.5735, 0.8422, 0.5258], ["O", 0.4219, 0.7291, 0.7452], ["Ga", 0.1655, 0.4999, 0.4164], ["O", 0.831, 0.344, 0.5095], ["Ga", 0.2816, 0.3059, 0.2802], ["Ga", 0.5588, 0.9013, 0.5968], ["Ga", 0.8777, 0.7382, 0.5796], ["O", 0.5413, 0.4101, 0.661], ["O", 0.1733, 0.7023, 0.659], ["Ga", 0.7923, 0.9698, 0.4051], ["O", 0.0499, 0.7843, 0.848], ["Ga", 0.7421, 0.6303, 0.7442], ["O", 0.5797, 0.0559, 0.7655], ["Ga", 0.5024, 0.1333, 0.5509], ["O", 0.7613, 0.5079, 0.7857], ["O", 0.4797, 0.4534, 0.556], ["O", 0.8382, 0.5808, 0.4678], ["Ga", 0.9756, 0.6294, 0.672], ["Ga", 0.4692, 0.8814, 0.7892], ["O", 0.6787, 0.8854, 0.2324], ["O", 0.7778, 0.8236, 0.5782], ["Ga", 0.0197, 0.2485, 0.3651], ["O", 0.1204, 0.4397, 0.6268], ["Ga", 0.925, 0.5586, 0.411], ["O", 0.0283, 0.8845, 0.3094], ["O", 0.2858, 0.8281, 0.7975], ["O", 0.3517, 0.4696, 0.3169], ["O", 0.8799, 0.8992, 0.6823], ["O", 0.1002, 0.0843, 0.7261], ["O", 0.9782, 0.2052, 0.6685], ["Ga", 0.5337, 0.934, 0.4754], ["Ga", 0.5305, 0.7153, 0.6932], ["O", 0.3694, 0.7644, 0.5966], ["O", 0.4372, 0.2012, 0.741], ["O", 0.6075, 0.1045, 0.5022], ["O", 0.6457, 0.2381, 0.6779], ["O", 0.8246, 0.4221, 0.8646], ["O", 0.2551, 0.0286, 0.3551], ["Ga", 0.154, 0.2576, 0.71], ["O", 0.8106, 0.9238, 0.8845], ["O", 0.7466, 0.6494, 0.8829], ["O", 0.2267, 0.9998, 0.6231], ["Ga", 0.4048, 0.1088, 0.3093], ["O", 0.3546, 0.3542, 0.4352], ["Ga", 0.1359, 0.83, 0.3558], ["Ga", 0.8768, 0.8054, 0.8537], ["O", 0.0844, 0.3162, 0.434], ["Ga", 0.7386, 0.2326, 0.3467], ["O", 0.3529, 0.597, 0.4105], ["Ga", 0.0933, 0.257, 0.6031], ["O", 0.4845, 0.0183, 0.6031], ["O", 0.4065, 0.5792, 0.6506], ["O", 0.9955, 0.8313, 0.5263], ["O", 0.1229, 0.2035, 0.3209], ["O", 0.3598, 0.1543, 0.5312], ["O", 0.0996, 0.8418, 0.4291], ["Ga", 0.1367, 0.9411, 0.8044], ["O", 0.0305, 0.6184, 0.7414], ["Ga", 0.0531, 0.1965, 0.4907], ["O", 0.7733, 0.8574, 0.3459], ["O", 0.8694, 0.3266, 0.7532], ["Ta", 0.3834, 0.2491, 0.8007], ["Ga", 0.4171, 0.7796, 0.387], ["H", 0.2161, 0.4107, 0.204], ["H", 0.7315, 0.2767, 0.2553], ["H", 0.6923, 0.9749, 0.2379], ["H", 0.6395, 0.5766, 0.3069], ["H", 0.7988, 0.2337, 0.8745], ["H", 0.3582, 0.7441, 0.8917], ["H", 0.8817, 0.4499, 0.8959], ["H", 0.7142, 0.8903, 0.8782]]}, "definitions": "The barrier for holes is the channel's valence edge less the insulator's, and that for electrons is the insulator's conduction edge less the channel's. By our own rule, the glass's valence edge passes over one filled level for every 20 anions, which in oxides usually puts it 0.2 to 0.7 eV under the highest, and with nitrogen can put it further. Its conduction edge passes over up to as many empty levels that are spread over fewer than ten atoms.", "run_times": ["r²SCAN and HSE06 on the channel in our DFT code, 2 runs (3 to 12 atoms): 10 to 58 s each on 16 vCPUs (AMD EPYC).", "melt, quench and vibrations of the glass with PET-MAD, 6 runs (120 atoms): 2,611 to 5,065 s each on 4 vCPUs (AMD EPYC).", "r²SCAN relaxation of the glass in our DFT code, 6 runs (120 atoms): 136 to 478 s each on 16 vCPUs (AMD EPYC, Intel Xeon).", "levels of the glass in our DFT code, once with HSE06 and twice with dielectric-dependent PBE0, 6 runs (120 atoms): 366 to 683 s each on 16 vCPUs (AMD EPYC).", "melt and quench of the film with PET-MAD, 16 runs (152 atoms): 1,790 to 2,991 s each on 4 vCPUs (AMD EPYC).", "relaxation of the sheet on the film with PET-MAD and D3, 16 runs (188 atoms): 511 to 848 s each on 4 vCPUs (AMD EPYC).", "r²SCAN+rVV10 relaxation of the stack in our DFT code, 16 runs (188 atoms): 92 to 250 s each on 16 vCPUs (AMD EPYC, Intel Xeon)."]}